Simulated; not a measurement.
{"formula": "YPdSb", "space_group": "P6_3mc", "property": "Bader charges", "method": {"name": "r²SCAN, with Bader's analysis of the density", "program": "our DFT code", "known_error": "In our tests on over 100 crystals, our DFT code's and VASP's mean charges of an element differed by 0.01 e in the median, and by about 0.3 e at most, in perchlorates, where our DFT code's match a calculation with all the electrons."}, "notes": ["A Bader charge is not an oxidation state: in a salt it's usually smaller, and in an alloy it also counts how the atoms share the space.", "Our own script averages the atoms' charges, and gives any maximum of the density on a bond between two like atoms of a non-metal or metalloid to those atoms.", "Electrons between the atoms, as in an electride, count as an atom's unless the density has a maximum there.", "The values leave out spin–orbit coupling."], "values": {"mean_charges_e": {"Y": 1.72, "Pd": -0.93, "Sb": -0.79}, "mean_basin_volumes_Å3": {"Y": 15.8, "Pd": 22.8, "Sb": 28.9}}, "structure": {"cell": {"a": 4.575, "c": 7.451}, "sites": [["Y", "2a", 0, 0, 0], ["Pd", "2b", "1/3", "2/3", 0.1654], ["Sb", "2b", "1/3", "2/3", 0.7735]], "relaxed_in": "r²SCAN", "starting_structure": "a calculated one from the Alexandria database"}, "ground_state": {"method": "r²SCAN", "program": "our DFT code", "energy_above_hull_meV_per_atom": 56, "magnetic_order": "none"}, "notes_on_the_results": {"notes": ["The remaining notes are on the crystal's structure and ground state.", "The crystal lies 56 meV per atom above another structure of this formula, one from the Materials Project in space group F-43m."]}, "run_times": {"this_property": ["Our DFT code, r²SCAN single point with Bader charges (6 atoms, 847 k-points): 25 s on 4 vCPUs (Intel Xeon)."]}}